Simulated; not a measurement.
{"material": "Bi(0001) on GaN(10−10) (wurtzite structure)", "family": "metal films on covalent crystals", "design": {"metal": "Bi(0001)", "substrate": "GaN(10-10)"}, "interface": "Bi(0001) on GaN(10−10) (wurtzite structure)", "metal_structure": "α-arsenic", "model": "A clean film on a clean face, at 0 K. It is strained to a common cell with at least six of its atoms to a layer, and never to a smaller one or a multiple of that, even where the two lattices match, so it usually meets the face at many different sites. The work of adhesion is the work to part them, or twice the metal's surface energy if that is less. The contact angle follows from it by the Young–Dupré equation.", "method": "r²SCAN+rVV10 with PAW at 450 eV, in the DFT code. The learned potential PET-MAD searched for the face's reconstruction and the film's placing, and DFT relaxed the lowest that it found, with the ceramic's lower half held and the film's outer layers rigid. There is no dipole correction. The metal's surface energy is for the film's own strain, by r²SCAN+rVV10, with its own PAW datasets and a smooth cutoff centred on 330 eV. The crystal was strained in the plane as the film is, and its planes' spacing was relaxed. A slab of eight such planes, with one cell in the plane and so no room to reconstruct, was relaxed along its normal, and counted from that crystal. Left free, its planes had moved sideways by under 0.5 Å. With no strain that method gives 0.31 J/m², against 0.31 at 450 eV in the DFT code. Each material's crystal, the ceramic's surface energy and an insulator's band edges were calculated once beforehand, and aren't among this design's timed runs. The crystals and edges are from the DFT code, and a surface energy whose method isn't given above is from the DFT code.", "check_against_measurements": {"summary": "This method failed its check. The work of adhesion was compared with published wetting, mostly read at second hand. Nearly all is of liquid drops, whose works were divided by 0.78, the median ratio of the liquids' measured tensions to the calculated surface energies. On 27 pairs, changes were 0.65 J/m² off, where 0.45 was allowed and predicting none gives 0.61, and the values were 0.7 J/m² too high on average, perhaps because the measured faces were oxidised. Changes of metal on one crystal were 0.44 off, against 0.70, and changes of crystal 0.92, against 0.36. The angle was not scored, and the height and the barrier are unchecked. Only six of the listed crystals were compared, and no film of Sb, Bi or a compound.", "properties": {}}, "warnings": ["There is no spin–orbit coupling, which weakens the bonds of metallic bismuth, and lowers the conduction edge of a compound of lead or bismuth."], "caution": "Some of these results are doubtful; see the notes after them.", "work_of_adhesion_J_per_m2": 0.58, "work_to_part_J_per_m2": 0.58, "work_to_part_before_sides_relax_J_per_m2": 0.71, "work_to_part_by_PET_MAD_J_per_m2": 0.38, "given_back_as_sides_relax_J_per_m2": {"film": 0.03, "ceramic": 0.09}, "contact_angle_degrees": 48, "metal_surface_energy_J_per_m2": 0.35, "ceramic_surface_energy_mean_of_both_faces_J_per_m2": 2.07, "first_layer_above_highest_ceramic_atom_angstrom": 2.56, "first_layer_to_nearest_ceramic_atom": {"Bi–Ga": {"least_angstrom": 2.82, "mean_angstrom": 3.12, "film_atoms": 7, "film_atoms_near_the_least": 4, "near_means_within_angstrom": 0.35}, "Bi–N": {"least_angstrom": 2.56, "mean_angstrom": 3.12, "film_atoms": 7, "film_atoms_near_the_least": 2, "near_means_within_angstrom": 0.35}}, "in_the_top_angstrom_of_a_cell_of_the_bare_face": "2 N and 2 Ga", "area_angstrom2": 131.4, "film_principal_strains": [0.0598, 0.0011], "angle_as_laid_between_film_shortest_in_plane_bond_and_face_shortest_repeat_degrees": 9.2, "k_mesh": [3, 2, 1], "electron_barrier_with_HSE06_edges_eV": 1.38, "ceramic_HSE06_gap_on_its_mesh_eV": 3.25, "barrier_range_over_the_middle_atoms_eV": 0.48, "barrier_definition": "The bulk's HSE06 conduction edge, lined up on the electrostatic potential at the slab's middle atoms, less the slab's r²SCAN+rVV10 Fermi level. The range is the span of those atoms' line-ups. That span is between single sites of a thin, relaxed slab, and isn't the mean's error. In 173 test designs the innermost atoms alone moved the mean by at most about 0.25 eV.", "bulk_HSE06_and_r2SCAN_edges_seconds_on_16_CPUs": 12, "crystals": ["Bi is indexed in R-3m, with a = 4.521 Å, c = 12.034 Å, as DFT relaxed it. It started from the Crystallography Open Database's entry 9009658, which PET-MAD relaxed first."], "structure_relaxed_by_PET_MAD": {"cell_angstrom": [[6.352, 5.173, 0.0], [-12.705, 10.345, 0.0], [0.0, 0.0, 29.531]], "elements": ["Ga", "Ga", "Ga", "Ga", "Ga", "Ga", "Ga", "Ga", "N", "N", "N", "N", "N", "N", "N", "N", "Ga", "Ga", "Ga", "Ga", "Ga", "Ga", "Ga", "Ga", "N", "N", "N", "N", "N", "N", "N", "N", "Ga", "Ga", "Ga", "Ga", "Ga", "Ga", "Ga", "Ga", "N", "N", "N", "N", "N", "N", "N", "N", "Ga", "Ga", "Ga", "Ga", "Ga", "Ga", "Ga", "Ga", "N", "N", "N", "N", "N", "N", "N", "N", "Ga", "Ga", "Ga", "Ga", "Ga", "Ga", "Ga", "Ga", "N", "N", "N", "N", "N", "N", "N", "N", "Ga", "Ga", "Ga", "Ga", "Ga", "Ga", "Ga", "Ga", "N", "N", "N", "N", "N", "N", "N", "N", "Bi", "Bi", "Bi", "Bi", "Bi", "Bi", "Bi", "Bi", "Bi", "Bi", "Bi", "Bi", "Bi", "Bi", "Bi", "Bi", "Bi", "Bi", "Bi", "Bi", "Bi", "Bi", "Bi", "Bi", "Bi", "Bi", "Bi", "Bi", "Bi", "Bi", "Bi", "Bi", "Bi", "Bi", "Bi", "Bi", "Bi", "Bi", "Bi", "Bi", "Bi", "Bi"], "positions_angstrom": [[-9.53, 10.504, 5.717], [-6.354, 5.331, 5.717], [-6.354, 10.504, 5.717], [-3.177, 5.331, 5.717], [-3.177, 10.504, 5.717], [-0.001, 0.158, 5.717], [-0.001, 5.331, 5.717], [3.175, 5.331, 5.717], [-9.53, 12.298, 5.5], [-6.354, 7.125, 5.5], [-6.354, 12.298, 5.5], [-3.178, 7.125, 5.5], [-3.178, 12.298, 5.5], [-0.002, 1.953, 5.5], [-0.002, 7.125, 5.5], [3.175, 7.125, 5.5], [-7.942, 12.916, 6.298], [-4.766, 7.743, 6.298], [-4.766, 12.916, 6.298], [-1.59, 7.743, 6.298], [-7.942, 7.743, 6.298], [1.586, 2.57, 6.298], [1.586, 7.743, 6.298], [-1.59, 2.57, 6.298], [4.763, 4.512, 6.34], [-4.765, 9.685, 6.34], [-11.118, 9.685, 6.34], [-1.589, 9.685, 6.34], [-7.942, 9.685, 6.34], [1.587, 4.512, 6.34], [-4.765, 4.512, 6.34], [-1.589, 4.512, 6.34], [-7.941, 10.354, 8.232], [-4.764, 5.181, 8.232], [-4.764, 10.354, 8.232], [-1.588, 5.181, 8.232], [-1.588, 10.354, 8.232], [-11.117, 10.354, 8.232], [1.588, 5.181, 8.232], [4.764, 5.181, 8.232], [-7.941, 12.303, 8.232], [-4.764, 7.13, 8.232], [-4.764, 12.303, 8.232], [-1.588, 7.13, 8.232], [-7.941, 7.13, 8.232], [1.588, 1.957, 8.232], [1.588, 7.13, 8.232], [-1.588, 1.957, 8.232], [3.171, 2.603, 9.087], [-6.354, 7.772, 9.085], [-6.351, 12.956, 9.081], [-3.172, 7.765, 9.103], [-9.534, 7.773, 9.101], [-0.001, 2.581, 9.121], [-0.006, 7.767, 9.078], [-3.163, 2.593, 9.086], [3.177, 4.549, 9.107], [-6.348, 9.712, 9.118], [-6.353, 14.9, 9.121], [-3.174, 9.711, 9.118], [-9.526, 9.715, 9.114], [-0.011, 4.534, 9.098], [0.005, 9.713, 9.124], [-3.181, 4.548, 9.148], [-9.531, 10.372, 11.022], [-0.04, 10.324, 11.016], [-6.343, 10.364, 11.024], [-3.16, 5.157, 11.05], [-3.175, 10.337, 11.021], [-6.346, 15.548, 11.052], [0.02, 5.137, 10.976], [3.174, 5.171, 11.022], [-9.518, 12.307, 10.973], [-6.356, 7.091, 11.004], [-6.342, 12.297, 10.973], [-3.18, 7.095, 11.031], [-3.187, 12.281, 11.016], [-0.002, 1.972, 11.02], [-0.018, 7.102, 10.966], [3.194, 7.132, 10.971], [-7.932, 13.094, 11.623], [-4.778, 7.892, 11.666], [-4.772, 13.087, 11.729], [-1.58, 7.845, 11.803], [-7.949, 7.876, 11.702], [1.607, 2.712, 11.788], [1.584, 7.83, 11.605], [-1.584, 2.657, 11.863], [4.764, 4.563, 11.867], [-4.765, 9.71, 11.864], [-11.104, 9.751, 11.848], [-1.601, 9.696, 11.875], [-7.933, 9.729, 11.815], [1.586, 4.57, 11.823], [-4.784, 4.499, 11.907], [-1.565, 4.556, 11.919], [-5.966, 13.322, 14.533], [-1.495, 14.036, 14.496], [-8.679, 17.053, 14.425], [-4.352, 17.791, 14.567], [-11.555, 20.754, 14.274], [-7.334, 21.398, 14.076], [-15.984, 20.095, 14.46], [-6.332, 15.985, 16.054], [-1.791, 16.784, 15.937], [-9.165, 19.736, 15.881], [-11.1, 15.442, 15.689], [-11.67, 23.588, 16.031], [-13.55, 18.982, 15.923], [-3.575, 12.346, 16.134], [-3.746, 14.988, 18.407], [-5.561, 10.554, 18.407], [-6.468, 18.682, 18.407], [-8.283, 14.249, 18.407], [-9.191, 22.377, 18.407], [-11.006, 17.944, 18.407], [-13.728, 21.638, 18.407], [-5.864, 13.263, 20.02], [-1.326, 14.002, 20.02], [-8.586, 16.958, 20.02], [-4.048, 17.697, 20.02], [-11.308, 20.653, 20.02], [-6.771, 21.392, 20.02], [-15.846, 19.914, 20.02], [-6.166, 15.973, 22.418], [-1.628, 16.712, 22.418], [-8.888, 19.668, 22.418], [-10.703, 15.234, 22.418], [-11.611, 23.362, 22.418], [-13.426, 18.929, 22.418], [-3.444, 12.278, 22.418], [-3.746, 14.988, 24.031], [-5.561, 10.554, 24.031], [-6.468, 18.682, 24.031], [-8.283, 14.249, 24.031], [-9.191, 22.377, 24.031], [-11.006, 17.944, 24.031], [-13.728, 21.638, 24.031]]}, "structure_relaxed_by_DFT": {"cell_angstrom": [[6.352, 5.173, 0.0], [-12.705, 10.345, 0.0], [0.0, 0.0, 29.531]], "elements": ["Ga", "Ga", "Ga", "Ga", "Ga", "Ga", "Ga", "Ga", "N", "N", "N", "N", "N", "N", "N", "N", "Ga", "Ga", "Ga", "Ga", "Ga", "Ga", "Ga", "Ga", "N", "N", "N", "N", "N", "N", "N", "N", "Ga", "Ga", "Ga", "Ga", "Ga", "Ga", "Ga", "Ga", "N", "N", "N", "N", "N", "N", "N", "N", "Ga", "Ga", "Ga", "Ga", "Ga", "Ga", "Ga", "Ga", "N", "N", "N", "N", "N", "N", "N", "N", "Ga", "Ga", "Ga", "Ga", "Ga", "Ga", "Ga", "Ga", "N", "N", "N", "N", "N", "N", "N", "N", "Ga", "Ga", "Ga", "Ga", "Ga", "Ga", "Ga", "Ga", "N", "N", "N", "N", "N", "N", "N", "N", "Bi", "Bi", "Bi", "Bi", "Bi", "Bi", "Bi", "Bi", "Bi", "Bi", "Bi", "Bi", "Bi", "Bi", "Bi", "Bi", "Bi", "Bi", "Bi", "Bi", "Bi", "Bi", "Bi", "Bi", "Bi", "Bi", "Bi", "Bi", "Bi", "Bi", "Bi", "Bi", "Bi", "Bi", "Bi", "Bi", "Bi", "Bi", "Bi", "Bi", "Bi", "Bi"], "positions_angstrom": [[-9.53, 10.504, 5.717], [-6.354, 5.331, 5.717], [-6.354, 10.504, 5.717], [-3.177, 5.331, 5.717], [-3.177, 10.504, 5.717], [-0.001, 0.158, 5.717], [-0.001, 5.331, 5.717], [3.175, 5.331, 5.717], [-9.53, 12.298, 5.5], [-6.354, 7.125, 5.5], [-6.354, 12.298, 5.5], [-3.178, 7.125, 5.5], [-3.178, 12.298, 5.5], [-0.002, 1.953, 5.5], [-0.002, 7.125, 5.5], [3.175, 7.125, 5.5], [-7.942, 12.916, 6.298], [-4.766, 7.743, 6.298], [-4.766, 12.916, 6.298], [-1.59, 7.743, 6.298], [-7.942, 7.743, 6.298], [1.586, 2.57, 6.298], [1.586, 7.743, 6.298], [-1.59, 2.57, 6.298], [4.763, 4.512, 6.34], [-4.765, 9.685, 6.34], [-11.118, 9.685, 6.34], [-1.589, 9.685, 6.34], [-7.942, 9.685, 6.34], [1.587, 4.512, 6.34], [-4.765, 4.512, 6.34], [-1.589, 4.512, 6.34], [-7.941, 10.354, 8.232], [-4.764, 5.181, 8.232], [-4.764, 10.354, 8.232], [-1.588, 5.181, 8.232], [-1.588, 10.354, 8.232], [-11.117, 10.354, 8.232], [1.588, 5.181, 8.232], [4.764, 5.181, 8.232], [-7.941, 12.303, 8.232], [-4.764, 7.13, 8.232], [-4.764, 12.303, 8.232], [-1.588, 7.13, 8.232], [-7.941, 7.13, 8.232], [1.588, 1.957, 8.232], [1.588, 7.13, 8.232], [-1.588, 1.957, 8.232], [3.17, 2.602, 9.089], [-6.358, 7.771, 9.089], [-6.352, 12.957, 9.079], [-3.172, 7.762, 9.098], [-9.533, 7.774, 9.105], [0.001, 2.583, 9.121], [-0.003, 7.764, 9.074], [-3.164, 2.593, 9.082], [3.177, 4.544, 9.094], [-6.345, 9.708, 9.099], [-6.353, 14.899, 9.112], [-3.172, 9.708, 9.11], [-9.528, 9.712, 9.096], [-0.007, 4.532, 9.086], [0.002, 9.711, 9.114], [-3.182, 4.545, 9.123], [-9.531, 10.371, 11.007], [-0.026, 10.318, 11.012], [-6.339, 10.363, 11.006], [-3.152, 5.135, 11.04], [-3.167, 10.337, 11.015], [-6.346, 15.532, 11.052], [0.002, 5.118, 10.987], [3.173, 5.15, 11.018], [-9.524, 12.305, 10.963], [-6.361, 7.087, 10.996], [-6.337, 12.293, 10.952], [-3.179, 7.081, 11.015], [-3.179, 12.279, 11.014], [0.003, 1.954, 11.008], [-0.014, 7.086, 10.948], [3.19, 7.104, 10.946], [-7.931, 13.072, 11.632], [-4.775, 7.886, 11.645], [-4.774, 13.077, 11.723], [-1.576, 7.834, 11.747], [-7.945, 7.894, 11.721], [1.602, 2.7, 11.793], [1.59, 7.819, 11.595], [-1.59, 2.656, 11.814], [4.765, 4.543, 11.849], [-4.758, 9.705, 11.829], [-11.096, 9.737, 11.824], [-1.593, 9.678, 11.854], [-7.93, 9.741, 11.762], [1.583, 4.554, 11.807], [-4.776, 4.483, 11.858], [-1.576, 4.516, 11.857], [-5.988, 13.233, 14.463], [-1.504, 13.87, 14.522], [-8.671, 17.07, 14.393], [-4.321, 17.73, 14.542], [-11.554, 20.664, 14.296], [-7.181, 21.514, 14.248], [-15.992, 19.986, 14.449], [-6.341, 15.922, 15.988], [-1.786, 16.647, 15.892], [-9.108, 19.744, 15.9], [-10.986, 15.396, 15.764], [-11.659, 23.406, 16.005], [-13.574, 18.915, 16.009], [-3.621, 12.222, 16.119], [-3.773, 14.997, 18.283], [-5.588, 10.563, 18.283], [-6.496, 18.692, 18.283], [-8.31, 14.258, 18.283], [-9.218, 22.386, 18.283], [-11.033, 17.953, 18.283], [-13.756, 21.647, 18.283], [-5.891, 13.272, 19.896], [-1.353, 14.011, 19.896], [-8.613, 16.967, 19.896], [-4.076, 17.706, 19.896], [-11.336, 20.662, 19.896], [-6.798, 21.401, 19.896], [-15.873, 19.923, 19.896], [-6.193, 15.982, 22.294], [-1.656, 16.721, 22.294], [-8.916, 19.677, 22.294], [-10.73, 15.243, 22.294], [-11.638, 23.372, 22.294], [-13.453, 18.938, 22.294], [-3.471, 12.287, 22.294], [-3.773, 14.997, 23.907], [-5.588, 10.563, 23.907], [-6.496, 18.692, 23.907], [-8.31, 14.258, 23.907], [-9.218, 22.386, 23.907], [-11.033, 17.953, 23.907], [-13.756, 21.647, 23.907]]}, "notes_on_the_results": {"warnings": ["To fit the cell, the film's area is enlarged by over 5%. The metal's surface energy is that strained film's. The comparison with measurements used unstrained ones, so it doesn't test this one.", "The work to part, the contact angle and any cap on the work of adhesion are the strained film's too. A thick film or a drop would shed the strain, and its values would need a less strained cell."]}, "run_times": ["search of a film's placings with PET-MAD (138 atoms): 103 s on 16 vCPUs (AMD EPYC).", "r²SCAN+rVV10 relaxation of a slab, 5 runs (42 to 138 atoms): 52 to 409 s each on 16 vCPUs (AMD EPYC, Intel Xeon).", "r²SCAN+rVV10 levels of a slab (138 atoms): 88 s on 16 vCPUs (AMD EPYC).", "r²SCAN+rVV10 relaxation of a metal's crystal and slab, 4 runs (2 to 8 atoms): 14 to 49 s each on 16 vCPUs (AMD EPYC, Intel Xeon)."]}